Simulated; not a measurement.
{"formula": "C8H9N3O2S2", "space_group": "P-1", "property": "relaxed structure and formation energy", "method": {"name": "r²SCAN+rVV10", "program": "dft", "known_error": "On molecular and organic crystals with hydrogen in our tests, none with a Hubbard U, it put 14 formation energies 0.1 eV per atom below their measured enthalpies, and made volumes 5% too small, on average. Its competing phases and elements may have used any of our builds. Put on one zero, their energies agreed within 0.13 meV per atom in nine of ten, but about one magnetic run in fifty ended in another state."}, "notes": ["The hull is built from a list of measured and predicted phases of these elements, in the same method. Most of those were relaxed by a learned potential and then loosely by DFT, which in a few left the potential's cell as it was.", "The formation energy leaves out zero-point energy, which matters with so much hydrogen.", "The cohesive energy is relative to free atoms, and not to free molecules.", "An organic compound can lie far above the hull and still keep, since its bonds change only over high barriers.", "The groups are judged by their atoms' distances, and leave out bonds to metals.", "A label such as C1 counts that element's sites, in the structure's order.", "The formation energy is relative to graphite, H₂ molecules, O₂ molecules, N₂ molecules and orthorhombic S₈.", "Our list of phases has no other structure of this formula, so none was compared.", "In a crystal of molecules, the gap in r²SCAN+rVV10 was typically 35 to 45% narrower than by G₀W₀ in our tests."], "structure": {"cell": {"a": 7.182, "b": 8.066, "c": 8.385, "alpha": 82.89, "beta": 81.84, "gamma": 82.94}, "sites": [["C", "2i", 0.138, 0.2514, 0.0644], ["C", "2i", 0.2017, 0.4143, 0.3239], ["C", "2i", 0.2693, 0.7028, 0.4492], ["C", "2i", 0.2685, 0.5401, 0.5369], ["C", "2i", 0.2936, 0.8394, 0.5237], ["C", "2i", 0.3035, 0.53, 0.7004], ["C", "2i", 0.3304, 0.669, 0.7672], ["C", "2i", 0.3419, 0.9708, 0.7603], ["H", "2i", 0.0445, 0.3647, 0.0363], ["H", "2i", 0.0761, 0.1429, 0.0382], ["H", "2i", 0.243, 0.9706, 0.8712], ["H", "2i", 0.2867, 0.9657, 0.4619], ["H", "2i", 0.2772, 0.2575, -0.0057], ["H", "2i", 0.3096, 0.4087, 0.7714], ["H", "2i", 0.3084, 0.0845, 0.6807], ["H", "2i", 0.3569, 0.6662, 0.8917], ["H", "2i", 0.4855, 0.9635, 0.7903], ["O", "2i", 0.067, 0.8474, 0.2248], ["O", "2i", 0.4031, 0.771, 0.1438], ["N", "2i", 0.1907, 0.5449, 0.2129], ["N", "2i", 0.2385, 0.4006, 0.4776], ["N", "2i", 0.3222, 0.8235, 0.6799], ["S", "2i", 0.1581, 0.2181, 0.2768], ["S", "2i", 0.231, 0.7275, 0.2452]], "relaxed_in": "r²SCAN+rVV10", "before_relaxation": {"source": "a measured one from the Crystallography Open Database", "space_group": "P-1", "cell": {"a": 7.377, "b": 8.17, "c": 8.548, "alpha": 82.56, "beta": 83.19, "gamma": 84.16}, "sites": [["C", "2i", 0.1563, 0.2557, 0.0631], ["C", "2i", 0.208, 0.4134, 0.322], ["C", "2i", 0.2622, 0.6997, 0.45], ["C", "2i", 0.2664, 0.5385, 0.5334], ["C", "2i", 0.2814, 0.8344, 0.5246], ["C", "2i", 0.2988, 0.5289, 0.6951], ["C", "2i", 0.3197, 0.6645, 0.762], ["C", "2i", 0.3256, 0.9665, 0.7566], ["H", "2i", 0.076, 0.3535, 0.0398], ["H", "2i", 0.108, 0.1623, 0.0298], ["H", "2i", 0.2246, 0.9785, 0.837], ["H", "2i", 0.2743, 0.9394, 0.4676], ["H", "2i", 0.2756, 0.27, 0.0076], ["H", "2i", 0.3056, 0.426, 0.756], ["H", "2i", 0.323, 0.063, 0.6794], ["H", "2i", 0.3413, 0.6532, 0.8681], ["H", "2i", 0.4386, 0.9543, 0.804], ["O", "2i", 0.0755, 0.8379, 0.2204], ["O", "2i", 0.4002, 0.7692, 0.1577], ["N", "2i", 0.1957, 0.5444, 0.2141], ["N", "2i", 0.2441, 0.3994, 0.4729], ["N", "2i", 0.3102, 0.8185, 0.6783], ["S", "2i", 0.1732, 0.2199, 0.2712], ["S", "2i", 0.2322, 0.7241, 0.2478]]}}, "values": {"formation_energy_eV_per_atom": -0.153, "energy_above_hull_meV_per_atom": 252, "cohesive_energy_eV_per_atom": 4.69, "band_gap_eV": 2.82, "gap_is_direct": false, "least_direct_gap_eV": 2.85, "density_g_per_cm3": 1.7, "volume_Å3_per_atom": 9.88, "magnetic_order": "none", "covalent_groups_of_non_metals_per_formula_unit": {"C8H9N3O2S2": 1}, "dimensions_of_bonding": 0, "is_polar": false, "nearest_neighbours_Å": {"C–H": 1.08, "C–N": 1.32, "C–C": 1.36, "O–S": 1.44, "C–S": 1.75}, "neighbours": {"C1": "3 H at 1.09 Å and 1 S at 1.79 Å", "C2": "2 N at 1.32 and 1.34 Å (131° apart) and 1 S at 1.75 Å", "C3": "2 C at 1.37 and 1.42 Å (121° apart) and 1 S at 1.75 Å", "C4": "1 N at 1.34 Å and 2 C at 1.42 Å", "C5 and C7": "1 H at 1.08 Å, 1 N at 1.34 to 1.36 Å and 1 C at 1.36 to 1.37 Å (N–C–C 121°)", "C6": "1 H at 1.08 Å and 2 C at 1.36 and 1.42 Å (C–C–C 121°)", "C8": "3 H at 1.09 Å and 1 N at 1.47 Å", "H1, H2, H3, H4, H5, H6, H7, H8 and H9": "1 C at 1.08 to 1.09 Å", "O1 and O2": "1 S at 1.44 to 1.45 Å", "N1": "1 C at 1.32 Å and 1 S at 1.60 Å (C–N–S 122°)", "N2": "2 C at 1.34 Å (118° apart)", "N3": "3 C (1 at 1.34, 1 at 1.36 and 1 at 1.47 Å)", "S1": "2 C at 1.75 and 1.79 Å (104° apart)", "S2": "2 O at 1.44 and 1.45 Å (115° apart), 1 N at 1.60 Å and 1 C at 1.75 Å"}, "lowest_mixture_of_other_formulas": [{"formula": "NH4CH2O2N", "space_group": "Ibam", "share_of_atoms": 0.426, "formation_energy_eV_per_atom": -0.731, "structure_is_from": "the Materials Project"}, {"formula": "C", "share_of_atoms": 0.295}, {"formula": "(NH4)2S5", "space_group": "P2_1/c", "share_of_atoms": 0.245, "formation_energy_eV_per_atom": -0.3, "structure_is_from": "the Materials Project"}, {"formula": "(NH4)2SO4", "space_group": "Pna2_1", "share_of_atoms": 0.022, "formation_energy_eV_per_atom": -0.92, "structure_is_from": "the Materials Project"}, {"formula": "N2", "space_group": "P4_2/mnm", "share_of_atoms": 0.012, "formation_energy_eV_per_atom": -0.047, "structure_is_from": "the Materials Project"}], "energy_above_that_mixture_meV_per_atom": 252}, "measured": ["Measured at an unlisted temperature: a = 7.377 Å, b = 8.170 Å, c = 8.548 Å, α = 82.56°, β = 83.19° and γ = 84.16° (Dupont et al., Acta Crystallographica C, 1995; COD 2004181). The relaxed volume is 6.1% smaller. In the measured cell, the relaxed fractional coordinates put every atom but H within 0.15 Å of its measured place, and every H within 0.37 Å. A measured place of H is often rough, above all where it was found with X-rays, which hardly see H and put it too near the atom that it is bonded to.", "Measured: volume 10.53 Å³/atom (293 K, diffraction)."], "notes_on_the_results": {"notes": ["DFT reaches this structure both by itself and after a learned potential has taken the relaxation's first steps. No distortion of lower symmetry was looked for, except any that an order of spins or orbitals brings, so the crystal may be unstable against one.", "Its volume ends 6% smaller than in the measured structure from which it began. The calculation leaves out thermal and zero-point expansion.", "The strongest bonds, judged by their lengths, form separate C₈H₉O₂N₃S₂ groups, and the shortest contact between those is H–H at 2.10 Å. Between atoms other than H it is C–O at 3.11 Å.", "No moments survive from a start with parallel spins.", "The band gap is indirect, from the zone-boundary point k = (0.5, 0.5, 0.5) to the zone-boundary point k = (0.5, 0.5, 0). The least direct gap lies at the zone-boundary point k = (0.5, 0.5, 0). Here k is in the reciprocal axes of the conventional cell."]}, "run_times": {"relaxation_and_ground_state": ["The learned potential PET-MAD, first guess at the structure, which DFT may not use (48 atoms): 26 s on 4 vCPUs (Intel Xeon).", "r²SCAN+rVV10 single point, 2 runs (48 atoms, 3×3×3 k-mesh, spin-polarised): 15 s each on 16 vCPUs (AMD EPYC).", "r²SCAN+rVV10 relaxation, 5 runs (48 atoms): from 9 s (24 k-points, 2 steps) to 43 s (3×3×3 k-mesh, 17 steps) on 16 vCPUs (AMD EPYC), summing to 1.8 min.", "r²SCAN+rVV10 single point with band energies, 2 runs (48 atoms, 24 k-points): 8 s (bands at 14 k-points) and 16 s (bands at 70 k-points) on 16 vCPUs (AMD EPYC).", "Together these used 45 vCPU-minutes."]}}